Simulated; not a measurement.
{"material": "amorphous Si₅₇B₄₃ oxide", "family": "silicate glasses and oxynitrides", "design": {"base": "Si", "second": "B", "second_percent": 43, "third": null, "third_percent": 0, "fourth": null, "fourth_percent": 0, "nitrogen": 0}, "nominal_atomic_percent": {"B": 15.44, "O": 64.09, "Si": 20.47}, "method": "One cell of this glass, which learned potentials quenched from the melt and DFT then relaxed. One cell's values scatter about the glass's. Springs kept the hot anions from pairing. So fast a quench leaves more disorder than a real glass has, and the composition may really crystallise or unmix. VASP then calculated the cells in r²SCAN+rVV10 at one k-point, without spin. A cell counts as relaxed if no force is over 0.15 eV/Å. A learned potential proposes how the ions follow a strain or a field, and directions in which it slides are pinned. That can leave one cell's modulus a fifth too high. The moduli are Voigt's averages, an upper bound. Neighbours are counted within 1.32 times the cation's usual distance to its three nearest anions, and their means are over the cations. The mean bond length averages each kind of bond's median. The formation energy is from the elements' crystals and molecules, whose runs had their own cutoff and k-meshes, with no correction. The electrons' responses are plain r²SCAN's. The spectrum is of independent electrons on a finer mesh, with the empty bands raised by HSE06's shift. Tauc's line is fitted where α is 30,000 to 200,000 per cm, and no gap is given where it ends well below the cells' lowest transitions. The index is at 633 nm, from ε∞ in a finite field, with that spectrum's dispersion.", "check_against_measurements": {"summary": "Against measurements on dense films and bulk glasses of oxides and oxynitrides, this method's mean error, and its root-mean-square error in a change, were: density 1% low and 5% (45 cases); Young's modulus 18% low and 21% (29 cases); index 1% high and 3% (34 cases); dielectric constant κ 3% low and 37% (76 cases); Tauc gap 13% low and 23% (31 cases, and 1 with no value). Over amorphous materials of all sorts, they were 1% high and 2% for 50 bond lengths, and 1% high and 13% for 53 coordination numbers. No formation energy or thermal conductivity was compared.", "properties": {"density": {"bar": "met", "least_change_taken_as_resolved": "12%"}, "Young's modulus": {"bar": "missed, with an error in a change of 21% (23% among films), against a bar of 11% and 64% for predicting no change", "least_change_taken_as_resolved": "26%"}, "refractive index": {"bar": "missed, with an error in a change of 4.1% among films, against a bar of 3.5% and 19% for predicting no change", "least_change_taken_as_resolved": "7%"}, "dielectric constant κ": {"bar": "missed, with an error in a change of 37% (45% among films), against a bar of 15% and 90% for predicting no change", "least_change_taken_as_resolved": "57%"}, "Tauc gap": {"bar": "missed, with an error in a change of 23%, against a bar of 9% and 39% for predicting no change", "least_change_taken_as_resolved": "26%"}, "mean bond length": {"bar": "missed, with an error in a change of 2.7% among films, against a bar of 2% and 22% for predicting no change", "least_change_taken_as_resolved": "4%"}, "mean coordination number": {"bar": "missed, with an error in a change of 13% (15% among films), against a bar of 10% and 69% for predicting no change", "least_change_taken_as_resolved": "17%"}}}, "atoms_in_the_cell": {"B": 16, "O": 66, "Si": 21}, "density_g_per_cm3": 1.995, "youngs_modulus_gpa": 44.132, "mean_coordination": 3.541, "mean_bond_length_angstrom": 1.528, "formation_energy_ev_per_atom": -2.79, "static_dielectric_constant": 3.489, "refractive_index": 1.444, "tauc_gap_ev": 8.233, "bulk_modulus_gpa": 25.951, "shear_modulus_gpa": 18.138, "electronic_dielectric_constant": 2.066, "hse06_gap_between_levels_at_gamma_ev": 7.526, "failures": [], "structure_from_the_learned_potential": {"cubic_cell_side_angstrom": 11.46, "positions_angstrom": {"B": [[3.588, 2.467, 9.086], [8.237, 3.686, 5.142], [9.797, 6.17, 8.569], [1.691, 6.208, 9.021], [4.292, 5.583, 0.739], [6.002, 9.089, 2.277], [4.218, 6.73, 5.654], [5.932, 1.846, 9.879], [4.611, 1.233, 0.473], [2.105, 6.465, 6.715], [8.001, 1.212, 8.651], [1.303, 1.863, 8.483], [0.418, 11.076, 0.122], [8.223, 8.679, 10.236], [10.024, 6.044, 2.193], [10.566, 4.512, 6.869]], "O": [[5.72, 1.377, 11.153], [7.71, 7.233, 4.829], [8.705, 6.236, 2.536], [6.239, 1.321, 3.616], [6.278, 9.367, 7.319], [0.948, 0.83, 0.39], [1.721, 7.758, 6.542], [7.051, 11.353, 5.699], [4.827, 7.575, 8.659], [4.673, 0.554, 1.648], [3.382, 1.683, 0.082], [0.452, 1.091, 7.76], [4.048, 6.784, 0.294], [10.854, 5.307, 5.781], [0.687, 3.588, 4.272], [4.52, 4.448, 1.12], [4.977, 9.018, 1.379], [9.637, 6.14, 9.923], [10.147, 0.823, 5.893], [0.462, 8.448, 3.169], [10.71, 8.352, 5.597], [5.377, 6.108, 5.319], [2.657, 1.615, 8.517], [4.17, 11.371, 4.178], [4.112, 8.111, 5.695], [1.87, 1.154, 4.721], [9.684, 7.311, 7.819], [10.857, 10.529, 4.162], [2.047, 10.589, 2.964], [6.93, 6.779, 7.325], [8.613, 8.025, 11.385], [2.023, 2.22, 2.388], [3.708, 9.102, 10.569], [9.279, 1.578, 8.302], [9.287, 8.63, 3.338], [7.469, 0.026, 8.236], [6.208, 10.25, 2.943], [0.333, 10.087, 1.063], [7.673, 4.79, 5.725], [7.239, 1.994, 9.461], [7.67, 2.48, 5.436], [11.054, 9.466, 8.09], [8.786, 9.621, 6.754], [8.699, 0.602, 3.774], [11.388, 10.855, 10.323], [1.25, 5.436, 10.052], [9.355, 3.737, 4.338], [3.202, 9.434, 7.906], [11.106, 1.465, 3.361], [10.069, 4.962, 8.033], [9.041, 9.662, 9.733], [6.791, 8.003, 2.475], [10.503, 6.423, 0.971], [3.19, 3.682, 9.6], [4.911, 2.143, 9.028], [7.117, 8.257, 9.578], [3.156, 5.931, 6.022], [10.897, 5.478, 3.067], [1.556, 5.732, 7.742], [10.707, 3.17, 6.713], [1.443, 3.406, 0.177], [2.284, 7.386, 9.311], [0.752, 2.928, 9.154], [11.088, 8.212, 10.499], [2.4, 8.498, 1.386], [2.321, 10.157, 5.557]], "Si": [[10.805, 4.505, 4.356], [1.307, 9.404, 2.161], [10.069, 8.68, 7.044], [3.77, 8.377, 0.563], [6.32, 8.005, 8.195], [6.924, 6.213, 5.8], [7.436, 1.076, 4.66], [5.303, 0.145, 3.056], [3.51, 8.406, 9.117], [1.961, 2.011, 0.801], [1.648, 3.878, 10.115], [8.1, 7.538, 3.294], [7.426, 10.467, 6.991], [2.855, 8.92, 6.4], [10.676, 8.946, 4.098], [1.079, 2.138, 3.691], [10.207, 0.519, 4.305], [9.984, 7.177, 11.112], [10.682, 9.559, 9.672], [2.589, 11.202, 4.359], [10.481, 1.656, 7.23]]}}, "structure_relaxed_by_dft": {"cubic_cell_side_angstrom": 11.482, "positions_angstrom": {"B": [[3.572, 2.445, 9.11], [8.258, 3.711, 5.147], [9.837, 6.196, 8.581], [1.681, 6.175, 9.019], [4.226, 5.549, 0.772], [6.003, 9.109, 2.282], [4.207, 6.73, 5.689], [5.933, 1.834, 9.897], [4.622, 1.224, 0.48], [2.066, 6.465, 6.71], [8.019, 1.227, 8.648], [1.287, 1.824, 8.514], [0.43, 11.109, 0.131], [8.278, 8.724, 10.243], [10.065, 6.074, 2.19], [10.625, 4.54, 6.876]], "O": [[5.732, 1.368, 11.179], [7.679, 7.252, 4.806], [8.751, 6.283, 2.541], [6.24, 1.323, 3.629], [6.311, 9.396, 7.309], [0.957, 0.835, 0.42], [1.697, 7.77, 6.553], [7.104, 11.378, 5.686], [4.877, 7.609, 8.68], [4.686, 0.55, 1.658], [3.389, 1.668, 0.091], [0.431, 1.077, 7.764], [4.04, 6.772, 0.367], [10.91, 5.333, 5.779], [0.699, 3.593, 4.277], [4.397, 4.394, 1.12], [4.948, 9.03, 1.418], [9.688, 6.167, 9.937], [10.148, 0.879, 5.88], [0.434, 8.48, 3.177], [10.729, 8.365, 5.601], [5.374, 6.112, 5.367], [2.643, 1.58, 8.547], [4.166, 11.394, 4.188], [4.103, 8.113, 5.745], [1.866, 1.148, 4.742], [9.716, 7.341, 7.839], [10.861, 10.567, 4.195], [2.034, 10.604, 2.99], [6.975, 6.818, 7.326], [8.665, 8.055, 11.389], [2.051, 2.216, 2.408], [3.705, 9.065, 10.607], [9.284, 1.626, 8.287], [9.283, 8.68, 3.363], [7.516, 0.028, 8.229], [6.205, 10.269, 2.959], [0.322, 10.119, 1.074], [7.695, 4.817, 5.726], [7.235, 1.983, 9.466], [7.69, 2.498, 5.424], [11.106, 9.487, 8.094], [8.827, 9.646, 6.765], [8.719, 0.639, 3.751], [11.464, 10.88, 10.337], [1.217, 5.412, 10.051], [9.391, 3.764, 4.361], [3.182, 9.425, 7.951], [11.146, 1.47, 3.358], [10.102, 4.989, 8.031], [9.106, 9.711, 9.756], [6.82, 8.038, 2.442], [10.548, 6.465, 0.972], [3.16, 3.665, 9.612], [4.898, 2.131, 9.062], [7.179, 8.311, 9.569], [3.128, 5.934, 6.025], [10.929, 5.488, 3.064], [1.497, 5.731, 7.732], [10.778, 3.197, 6.727], [1.449, 3.408, 0.198], [2.349, 7.314, 9.307], [0.73, 2.871, 9.218], [11.144, 8.237, 10.502], [2.381, 8.519, 1.4], [2.328, 10.168, 5.579]], "Si": [[10.845, 4.522, 4.358], [1.289, 9.43, 2.173], [10.109, 8.702, 7.055], [3.758, 8.371, 0.592], [6.364, 8.041, 8.201], [6.933, 6.233, 5.809], [7.455, 1.092, 4.654], [5.304, 0.144, 3.071], [3.532, 8.384, 9.144], [1.976, 2.012, 0.818], [1.622, 3.858, 10.148], [8.112, 7.571, 3.286], [7.464, 10.494, 6.986], [2.841, 8.929, 6.435], [10.679, 8.984, 4.113], [1.096, 2.14, 3.703], [10.223, 0.543, 4.301], [10.038, 7.203, 11.126], [10.744, 9.593, 9.679], [2.586, 11.217, 4.383], [10.5, 1.687, 7.231]]}}, "run_times": ["melt and quench on the learned potential PET-MAD-S 1.6, 4 runs (103 atoms): 3,128 to 8,775 s each on 4 vCPUs (AMD EPYC, Intel Xeon).", "r²SCAN+rVV10 relaxation in VASP, 6 runs (103 atoms): 243 to 1,478 s each on 16 vCPUs (AMD EPYC, Intel Xeon).", "r²SCAN response to a field in VASP, 4 runs (103 atoms): 1,068 to 1,811 s each on 16 vCPUs (AMD EPYC).", "r²SCAN response to a field in VASP (again, by damped steps, as the Born charges had missed their sum rule), 4 runs (103 atoms): 1,287 to 3,135 s each on 16 vCPUs (AMD EPYC, Intel Xeon).", "r²SCAN+rVV10 force constants in VASP, 4 runs (103 atoms): 447 to 505 s each on 16 vCPUs (AMD EPYC, Intel Xeon).", "r²SCAN+rVV10 elastic constants in VASP, 6 runs (103 atoms): 625 to 2,068 s each on 16 vCPUs (AMD EPYC).", "HSE06 levels in VASP, 4 runs (103 atoms): 98 to 170 s each on 16 vCPUs (AMD EPYC, Intel Xeon).", "r²SCAN optical spectrum in VASP, 4 runs (103 atoms): 401 to 750 s each on 16 vCPUs (AMD EPYC, Intel Xeon).", "melt and quench on the learned potential PET-MAD-S 1.6 (with VASP's single points, to correct its pressure), 2 runs (103 atoms): 4,504 to 7,052 s each on 4 vCPUs (AMD EPYC)."]}